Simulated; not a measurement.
{"property": "core-level binding energies and their shifts (XPS)", "surface": "Si(100)-(2×1), with one OH and one H on each dimer, and every OH on the same side of the row", "species": "AcOH (acetic acid), after a reaction on the surface. 1 of its O is bonded to 1 Si of the surface; 1 of its C is bonded to 1 Si of the surface. It has gone into one of the slab's bonds. Within the slab 1 Si–Si bond opened.", "structure_from": "r²SCAN+rVV10 in our DFT code relaxed it, after a search with a learned potential. That search was for the whole adsorbate and met this product on the way, so other products may lie lower, and the barrier to it wasn't calculated. In that functional it lies at -1.00 eV from the clean slab and the free adsorbate.", "series": ["Core levels of the products of the adsorption of the carboxylic acids, RCOOH, on Si(100)-(2×1), with one OH and one H on each dimer, and every OH on the same side of the row, changing the group R", "Core levels of the products of the adsorption of AcOH on the hydroxylated (100) faces of Si and Ge, changing the share of Ge", "Core levels of the products of the adsorption of AcOH on Si(100), changing how the surface is ended"], "slab": "The slab was cut from the bulk crystal, with 7 atomic layers and an H-capped back. The lowest 2 layers and their H are held. The best arrangements from annealing with the learned potential PET-MAD-S were at most 0.01 eV lower in DFT. Here its cell has 56 Si, 28 H, 6 O and 2 C in all, on 1.18 nm², which makes 0.85 of the added species per nm². The clean face is metastable, as a rearranged form of a slab of 84 atoms lies about 0.8 eV lower in r²SCAN+rVV10.", "definition": "A binding energy is the energy that takes one electron out of that atom's core shell, with the other electrons relaxed and the nuclei held, as in the main line of an X-ray photoelectron spectrum (XPS). It counts from the clean face's vacuum level, with the substrate's own lines held where they are on the clean face, as spectra are aligned in practice. A measured spectrum counts from the sample's Fermi level, and so lies several eV lower, so it's the distances between the lines here, the substrate's included, that compare with one. A shift is this line less the other, so that a positive one is a higher binding energy. Its initial-state part is the change in the depth of the shell's Kohn–Sham level without a hole, and its final-state part is the rest, which is negative where the hole is better screened. Satellites, multiplets and vibrations are left out.", "method": "Plane-wave PAW DFT in VASP 6.6.1, in r²SCAN, HSE06 and PBEsol, all on that one structure, with a cutoff of 450 eV, real-space projectors, Gaussian smearing of 0.05 eV, a shifted 2×2 mesh, and the Coulomb kernel cut off across the vacuum. The PAW files are Si_GW, H, O and C. Each energy is the difference of two self-consistent total energies, with and without the hole (ΔSCF). The hole is spherical and has no spin, and the rest of the core is frozen. The runs have no spin. The electron leaves the slab. Our own classical correction turns the thin slab, with a hole in every cell, into a thick solid with one hole. It treats the hole as a charge in a layered dielectric (after Komsa and Pasquarello, Phys. Rev. Lett. 110, 095505, 2013), whose permittivity is the slab's own answer to a field in r²SCAN. With a hole the bands' fillings are held, with few or no empty bands, so VASP's warnings of too few bands and of their order are expected. The energy is minimised until a step gains under 3 meV, or for at most 16 steps (twice, if those still gain over 30), in PBEsol from the ground state's orbitals, and then in each other functional from the last one's. That aims at the state which grows out of the ground state, though where the hole pulls an empty level down, electrons can drift into it. HSE06 took one point of that mesh, plus r²SCAN's change from there to the whole mesh. Charges are Bader's, from critic2, and count the hole's own. They're only a rough guide to a shift, since a hole makes its atom's basin swell, and the border between two atoms of one element moves easily. So a species' gain of Bader electrons overstates what the hole draws from the slab, most of all where its atom is bonded to the surface. A bond here is a distance within about 0.4 Å of the sum of two covalent radii.", "scale": "The calculation gives only differences, so each functional is made to match one measured line of each element, which no shift depends on: O 1s at 539.9 eV in H2O gas (as given by Ozaki et al., 2016); C 1s at 290.84 eV in CH4 gas (as given by Wang and Chong, 2025); Si 2p3/2 at 107.1 eV in SiH4 gas (our estimate from the 107.3 eV that Ozaki et al., 2016 give for Si 2p, which we take for the doublet's centre).", "known_errors": "Our lab check was on bare and ended faces of Si, Ge, diamond and SiC, small organic molecules on Si and Ge, and bare III–V faces. r²SCAN missed 31 measured shifts between two lines of one element in one sample by 0.12 eV on average, or 25% of their mean size (HSE06 by 0.12 eV and PBEsol by 0.14 eV), and by 0.6 at most, and had the right sign in 24 of the 25 of 0.2 eV or more. It missed 6 distances between lines of unlike elements by 0.17 eV on average, or 0.06% (HSE06 by 0.16 eV and PBEsol by 0.24 eV), and by 0.3 at most. In a change of those from one species or surface to another it missed by 0.23 eV, or 25% of the changes' mean size. That met our own marks. On the molecules by which we chose the PAW files, r²SCAN's shifts differed on average from those of all-electron PySCF, whose whole core relaxes, by 0.03 eV for O (2%; 8 molecules; 0.05 eV in the final-state part alone), 0.05 eV for C (1%; 10 molecules; 0.03 eV in the final-state part alone) and 0.18 eV for Si (7%; 6 molecules; 0.11 eV in the final-state part alone). In tests on a few insulators and semiconductors, a line moved by 0.03 eV on average and 0.16 at most with the holes twice as far apart, at the same coverage (21 holes, in PBEsol); by 0.03 eV on average and 0.10 at most with a thicker slab (9 holes, in PBEsol); by 0.01 eV on average and 0.08 at most with a finer k-mesh (15 holes, in PBEsol); by 0.03 eV on average and 0.13 at most with a cutoff of 600 eV and exact projectors (9 holes, in r²SCAN). No shift of a surface species from a free molecule was checked against measurements, and such a one also has the error of the face's vacuum level. The lines are for this coverage, and include the field of the species in the other cells. In three PBEsol tests outside metals, a quarter of the coverage moved a line by 0.14 to 0.37 eV, or 14 to 27% of the species' change to the vacuum level. A line also depends on its structure: bonds 0.02 Å shorter moved one molecule's Hf 4f by 0.22 eV.", "substrate": {"about": "Its own lines are of a hole on one atom near the clean slab's middle, which is only 6 Å under its outermost atoms, moved by their initial-state shifts to the mean of that element's atoms there.", "binding_energy_eV": {"Si 2p3/2": {"r²SCAN": 103.57, "HSE06": 103.68, "PBEsol": 103.71}}, "standard_deviation_of_those_atoms'_levels_in_r²SCAN_eV": {"Si": 0.15}, "electronic_permittivity_in_the_slab's_middle_in_r²SCAN": 11.3, "change_of_the_vacuum_level_from_the_clean_face's_in_r²SCAN_eV": -0.32}, "lines": [{"line": "O 1s", "atom": "O1", "which_is": "O in C2H4O2, bonded to C, and to Si of the surface", "atoms_like_it_with_itself": 1, "bond_lengths_ang": {"C": [1.42], "surface Si": [1.66]}, "height_over_the_clean_face's_outermost_heavy_atom_ang": -0.4, "binding_energy_eV": {"r²SCAN": 536.19, "HSE06": 536.16, "PBEsol": 536.24}, "shifts": [{"from": "free AcOH's O bonded to C", "eV": {"r²SCAN": -2.0, "HSE06": -2.04, "PBEsol": -2.02}, "initial-state_part_in_r²SCAN_eV": 0.64, "final-state_part_in_r²SCAN_eV": -2.64}], "in_r²SCAN": {"bader_charge_without_and_with_the_hole_e": [-1.41, -0.82], "species'_gain_of_bader_electrons_with_the_hole": 0.3, "correction_for_the_hole's_images_already_included_eV": 2.56}}, {"line": "C 1s", "atom": "C2", "which_is": "C in C2H4O2, bonded to 2 O and C, and to Si of the surface", "atoms_like_it_with_itself": 1, "bond_lengths_ang": {"O": [1.41, 1.42], "C": [1.52], "surface Si": [1.95]}, "height_over_the_clean_face's_outermost_heavy_atom_ang": 0.0, "binding_energy_eV": {"r²SCAN": 291.72, "HSE06": 291.84, "PBEsol": 291.74}, "shifts": [{"from": "free AcOH's C bonded to 2 O and C", "eV": {"r²SCAN": -3.54, "HSE06": -3.64, "PBEsol": -3.43}, "initial-state_part_in_r²SCAN_eV": -0.47, "final-state_part_in_r²SCAN_eV": -3.07}], "in_r²SCAN": {"bader_charge_without_and_with_the_hole_e": [0.45, -0.26], "species'_gain_of_bader_electrons_with_the_hole": 0.37, "correction_for_the_hole's_images_already_included_eV": 2.64}}, {"line": "O 1s", "atom": "O3", "which_is": "O in C2H4O2, bonded to H and C", "atoms_like_it_with_itself": 1, "bond_lengths_ang": {"H": [0.97], "C": [1.41]}, "height_over_the_clean_face's_outermost_heavy_atom_ang": 0.2, "binding_energy_eV": {"r²SCAN": 537.39, "HSE06": 537.38, "PBEsol": 537.39}, "shifts": [{"from": "free AcOH's O bonded to H and C", "eV": {"r²SCAN": -2.74, "HSE06": -2.76, "PBEsol": -2.75}, "initial-state_part_in_r²SCAN_eV": -0.55, "final-state_part_in_r²SCAN_eV": -2.19}], "in_r²SCAN": {"bader_charge_without_and_with_the_hole_e": [-1.18, -0.8], "species'_gain_of_bader_electrons_with_the_hole": 0.24, "correction_for_the_hole's_images_already_included_eV": 2.71}}, {"line": "C 1s", "atom": "C4", "which_is": "C in C2H4O2, bonded to 3 H and C", "atoms_like_it_with_itself": 1, "bond_lengths_ang": {"H": [1.09, 1.09, 1.1], "C": [1.52]}, "height_over_the_clean_face's_outermost_heavy_atom_ang": 1.3, "binding_energy_eV": {"r²SCAN": 289.59, "HSE06": 289.61, "PBEsol": 289.57}, "shifts": [{"from": "free AcOH's C bonded to 3 H and C", "eV": {"r²SCAN": -1.99, "HSE06": -2.0, "PBEsol": -1.99}, "initial-state_part_in_r²SCAN_eV": -0.15, "final-state_part_in_r²SCAN_eV": -1.84}], "in_r²SCAN": {"bader_charge_without_and_with_the_hole_e": [0.06, -1.08], "species'_gain_of_bader_electrons_with_the_hole": 0.22, "correction_for_the_hole's_images_already_included_eV": 2.96}}, {"line": "Si 2p3/2", "atom": "Si5", "which_is": "surface Si bonded to O and 2 Si, and to O of the species", "atoms_like_it_with_itself": 1, "bond_lengths_ang": {"O": [1.65], "Si": [2.33, 2.37], "species O": [1.66]}, "height_over_the_clean_face's_outermost_heavy_atom_ang": -1.4, "binding_energy_eV": {"r²SCAN": 105.26, "HSE06": 105.35, "PBEsol": 105.22}, "shifts": [{"from": "the substrate's own line", "eV": {"r²SCAN": 1.69, "HSE06": 1.67, "PBEsol": 1.5}, "initial-state_part_in_r²SCAN_eV": 0.94, "final-state_part_in_r²SCAN_eV": 0.75}], "in_r²SCAN": {"bader_charge_without_and_with_the_hole_e": [1.53, 0.85], "correction_for_the_hole's_images_already_included_eV": 2.4}}, {"line": "Si 2p3/2", "atom": "Si6", "which_is": "surface Si bonded to H and 2 Si, and to C of the species", "atoms_like_it_with_itself": 1, "bond_lengths_ang": {"H": [1.49], "Si": [2.34, 2.36], "species C": [1.95]}, "height_over_the_clean_face's_outermost_heavy_atom_ang": -1.4, "binding_energy_eV": {"r²SCAN": 104.04, "HSE06": 104.13, "PBEsol": 104.09}, "shifts": [{"from": "the substrate's own line", "eV": {"r²SCAN": 0.46, "HSE06": 0.44, "PBEsol": 0.38}, "initial-state_part_in_r²SCAN_eV": 0.0, "final-state_part_in_r²SCAN_eV": 0.46}], "in_r²SCAN": {"bader_charge_without_and_with_the_hole_e": [1.23, -0.03], "correction_for_the_hole's_images_already_included_eV": 2.42}}], "agreement_of_the_functionals": {"shifts_whose_sign_they_agree_on": 6, "shifts_whose_sign_they_disagree_on": 0, "their_mean_span": "0.09 eV, or 4% of the shifts' mean size"}, "clean_face's_top_atoms'_binding_energies_in_r²SCAN_eV": ["O bonded to H and Si, 0.0 Å deep: 536.60", "Si bonded to O and 3 Si, 1.5 Å deep: 104.55", "Si bonded to H and 3 Si, 1.5 Å deep: 103.77", "Si bonded to 4 Si, 2.8 Å deep: 103.48"], "structure": {"about": "In Å, with z along the outward normal. The atoms with lines are numbered, and the rest of the species and the slab's nearest atoms follow.", "cell_ang": [[10.872, 0.0, 0.0], [0.0, 10.872, 0.0], [0.0, 0.0, 23.0]], "atoms": ["O1 0.00 0.00 0.00", "C2 1.31 -0.37 0.40", "O3 2.10 0.79 0.60", "C4 1.16 -1.16 1.69", "Si5 -0.60 1.17 -1.01", "Si6 2.21 -1.41 -0.98", "H 2.14 -1.45 2.07", "H 0.56 -2.05 1.52", "H 0.65 -0.54 2.43", "H 1.77 1.28 1.37", "H 3.13 -2.34 -0.27", "O -1.57 2.15 -0.10", "H -1.21 2.98 0.22", "Si -1.97 -0.12 -2.38", "Si 3.51 -0.01 -2.33", "Si 0.74 -2.72 -2.29", "Si 0.86 2.55 -2.27", "H -0.76 -3.99 0.30", "O 2.21 3.91 0.47", "H 4.83 1.44 0.28", "Si 4.40 1.79 -1.10", "H -2.75 -0.95 0.91", "Si 2.67 3.48 -1.07", "Si -1.09 -3.63 -1.11", "H 2.75 4.61 0.87"]}, "run_times": ["the ground state of a slab in VASP, in PBEsol and then r²SCAN, with its answer to a field (92 atoms): 430 s on 16 vCPUs (AMD EPYC).", "the ground state of a slab in VASP, in PBEsol and then r²SCAN and then HSE06 (92 atoms): 519 s on 16 vCPUs (AMD EPYC).", "a core hole of a slab in VASP, in PBEsol and then r²SCAN, 6 runs (92 atoms): 226 to 518 s each on 16 vCPUs (AMD EPYC).", "a core hole of a slab in VASP, in PBEsol and then r²SCAN and then HSE06, 6 runs (92 atoms): 247 to 495 s each on 16 vCPUs (AMD EPYC, Intel Xeon)."]}